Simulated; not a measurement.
{"formula": "W4FeIr5", "space_group": "P4/mmm", "property": "Bader charges", "method": {"name": "r²SCAN, with Bader's analysis of the density", "program": "our DFT code", "known_error": "In our tests on over 100 crystals, our DFT code's and VASP's mean charges of an element differed by 0.01 e in the median, and by about 0.3 e at most, in perchlorates, where our DFT code's match a calculation with all the electrons."}, "notes": ["Sites are numbered by element in the order of the structure's list, and are given only where an element's atoms differ by 0.05 e or more.", "A Bader charge is not an oxidation state: in a salt it's usually smaller, and in an alloy it also counts how the atoms share the space.", "Our own script averages the atoms' charges, and gives any maximum of the density on a bond between two like atoms of a non-metal or metalloid to those atoms.", "Electrons between the atoms, as in an electride, count as an atom's unless the density has a maximum there.", "The values leave out spin–orbit coupling.", "The remaining notes are on the crystal's structure and ground state.", "r²SCAN puts the magnetic metals Cr, Fe and Co too low in energy beside many of their compounds, so one that has been made can seem unstable, most of all where that element is among its competing phases.", "r²SCAN can give a metal moments that are too large, or that the real one lacks, and can choose the wrong order."], "structure": {"cell": {"a": 2.768, "c": 19.016}, "sites": [["W", "2g", 0, 0, 0.1924], ["W", "2g", 0, 0, 0.3974], ["Fe", "1a", 0, 0, 0], ["Ir", "1d", 0.5, 0.5, 0.5], ["Ir", "2h", 0.5, 0.5, 0.092], ["Ir", "2h", 0.5, 0.5, 0.2948]], "relaxed_in": "r²SCAN", "starting_structure": "a calculated one from the Alexandria database"}, "values": {"mean_charges_e": {"W": 0.93, "Fe": 0.73, "Ir": -0.89}, "charges_of_unlike_sites_e": {"Ir1": -0.91, "Ir2": -0.86, "Ir3": -0.91}, "mean_basin_volumes_Å3": {"W": 13.0, "Fe": 9.6, "Ir": 16.8}}, "ground_state": {"method": "r²SCAN", "program": "our DFT code", "energy_above_hull_meV_per_atom": 31, "magnetic_order": "antiferromagnetic"}, "run_times": {"this_property": ["Our DFT code, r²SCAN single point with Bader charges (20 atoms, 324 k-points, spin-polarised): 32 s on 16 vCPUs (AMD EPYC)."]}}